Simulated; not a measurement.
{"formula": "NaIn2AlF6", "space_group": "Fm-3m", "property": "band gap", "method": {"name": "HSE06, without phonons or spin–orbit coupling, but for the values that name the coupling", "program": "dft"}, "structure": {"cell": {"a": 8.3}, "sites": [["Na", "4a", 0, 0, 0], ["In", "8c", 0.25, 0.25, 0.25], ["Al", "4b", 0.5, 0.5, 0.5], ["F", "24e", 0.2801, 0, 0]], "relaxed_in": "r²SCAN", "starting_structure": "a calculated one from the Alexandria database"}, "values": {"band_gap_eV": 4.13, "gap_type": "direct", "valence_top_at": "X", "conduction_bottom_at": "X", "least_direct_gap_eV": 4.13, "band_gap_with_spin_orbit_eV": 4.1}, "ground_state": {"method": "r²SCAN", "program": "dft", "energy_above_hull_meV_per_atom": 49, "band_gap_eV": 3.55, "magnetic_order": "none"}, "notes_on_the_results": {"notes": ["The gap with spin–orbit coupling is HSE06's, less the 0.03 eV that the coupling takes from the gap in r²SCAN on this structure."], "on_the_method": {"known_error": "In our tests on ten ionic halides to which it gave 4 to 6 eV, HSE06 was 1.1 to 2.6 eV narrower than the measured band gap."}}, "run_times": {"this_property": ["HSE06 single point (10 atoms, 4×4×4 k-mesh): 8 s on 16 vCPUs (Intel Xeon).", "r²SCAN+SOC single point with band energies (10 atoms, 4×4×4 k-mesh, with a search for the band edges over many further k-points): 6 s on 16 vCPUs (Intel Xeon).", "Together these used 3.7 vCPU-minutes.", "Of these, the runs added for a study of the band edges with spin–orbit coupling (methods run: r²SCAN+SOC) used 96 vCPU-seconds.", "A calculation may also rest on runs that weren't added for it."]}}